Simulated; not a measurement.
{"formula": "K2Li2TiSe4", "space_group": "I-42m", "property": "effective masses", "method": {"name": "r²SCAN+rVV10 without spin–orbit coupling or phonons, as the bare bands' conductivity masses, averaged over each edge's carriers at 300 K", "program": "The DFT code and BoltzTraP2 26.3.1", "known_error": "In our tests against HSE06 with spin–orbit coupling, r²SCAN's mean masses were 8% off for the electrons of 12 semiconductors and 13% off for the holes of nine, which were mostly too light."}, "notes": ["A carrier's mass is the harmonic mean over directions.", "The distance to the next band is the least at one k-point, among the states within 0.1 eV of the edge.", "Values are capped at 50 mₑ. A heavier mass is only rough, and the interpolation's noise can make it far too light.", "Coordinates of k are in the reciprocal axes of the conventional cell.", "The remaining notes are on the crystal's structure and ground state.", "The gap in r²SCAN+rVV10 is typically 20 to 30% too narrow, by our tests."], "structure": {"cell": {"a": 6.403, "c": 14.108}, "sites": [["K", "4e", 0, 0, 0.2786], ["Li", "4c", 0, 0.5, 0], ["Ti", "2a", 0, 0, 0], ["Se", "8i", 0.2181, 0.2181, 0.0934]], "relaxed_in": "r²SCAN+rVV10", "starting_structure": "a calculated one, made by putting other elements into a structure from the Materials Project or the Crystallography Open Database and relaxing it with the learned potential PET-OMat"}, "values": {"electron_mass_mₑ": 2.4, "electron_masses_by_direction_mₑ": {"in the ab plane": 1.9, "along c": 4.8}, "electron_density_of_states_mass_mₑ": 2.8, "effective_density_of_conduction_states_at_300_K_per_cm3": 1.2e+20, "conduction_bottom_at": "Γ", "distance_to_the_next_conduction_band_eV": 0.01, "hole_mass_mₑ": 2.7, "hole_masses_by_direction_mₑ": {"in the ab plane": 1.8, "along c": "over 50"}, "hole_density_of_states_mass_mₑ": 8.0, "effective_density_of_valence_states_at_300_K_per_cm3": 5.7e+20, "valence_top_at": "zone-boundary point k = (0.5, 0, 0.5)", "distance_to_the_next_valence_band_eV": 0.01}, "ground_state": {"method": "r²SCAN+rVV10", "program": "dft", "energy_above_hull_meV_per_atom": 70, "magnetic_order": "none"}, "notes_on_the_results": {"notes": ["Holes, whose edge lies at the zone-boundary point k = (0.5, 0, 0.5): 1.83 mₑ in the ab plane and 250 along c, with a harmonic mean of 2.74. Their density-of-states mass, with all bands and valleys, is 7.98 mₑ. At the edge's own wavevector, the next band lies 0.39 eV lower. Among the states within 0.1 eV of the edge, that vertical distance falls to about 0.01 eV.", "The remaining notes are on the crystal's structure and ground state.", "The crystal lies 70 meV per atom above another structure of this formula, one from our own calculations in space group P2/c."]}, "run_times": {"this_property": ["r²SCAN+rVV10 single point with band energies, 2 runs (9 atoms, 32 k-points): 16 s (bands at 1 k-point) and 29 s (bands at 27 k-points) on 4 vCPUs (Intel Xeon).", "r²SCAN+rVV10 single point with band energies, 4 runs (9 atoms, 32 k-points): from 21 s to 42 s (both of those: bands at 320 k-points) on 16 vCPUs (Intel Xeon), summing to 2.0 min.", "BoltzTraP2, band interpolation and Boltzmann transport (9 atoms, 5 bands, 406 irreducible k-points): 4 s on 4 vCPUs (AMD EPYC).", "Together these used 35 vCPU-minutes."]}}